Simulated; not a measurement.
{"formula": "SrAg2SiS4", "space_group": "I222", "property": "point defect", "of": {"defect": "V on Ag's site"}, "method": {"name": "r²SCAN supercell at one k-point, searched from several starting structures in PBEsol, corrected for its size, and set against HSE06's band edges", "program": "VASP 6.6.1, with our DFT code for the band edges and the permittivity, and pydefect 0.10.1 for the correction", "known_error": "Twenty-nine levels of Ti to Cu, nearly all in tetrahedral semiconductors, were 0.2 eV from measured ones on average, but both in gaps of over 3.5 eV were 0.8 too high; formation energies were 0.5 eV off for Schottky and Frenkel pairs, nearly all in halides, and a like calculation of neutral oxygen vacancies was 0.8 eV off."}, "notes": ["Charges from +4 to −4 were calculated, in a supercell of 48 atoms whose images lie 10.2 Å apart. There, at one mean-value k-point, away from Γ, VASP relaxed 55 defect structures with PBEsol, and then, with r²SCAN, the best at each charge that the defect held. A relaxation stops, often at its first step in the second functional, once it is predicted to gain under 4 meV more in the first or 8 meV in the second, and that gain is counted. One that runs out of steps may have up to 50 meV left. The size correction (after Kumagai and Oba) uses a static permittivity of 10.4 to 14.7 by axis.", "Only the nearest neighbours are listed, so longer bonds may be left out.", "The remaining notes are on the crystal's structure and ground state.", "r²SCAN puts Cu's and Ag's filled d levels too high, so such a compound's gap is typically 0.6 to 1.1 eV too narrow, and can close."], "caution": "Some of these results are doubtful; see the notes after them.", "structure": {"cell": {"a": 6.747, "b": 6.841, "c": 7.626}, "sites": [["Ag", "4i", 0, 0, 0.2966], ["Sr", "2b", 0.5, 0, 0], ["Si", "2d", 0, 0.5, 0], ["S", "8k", 0.1827, 0.3164, 0.8422]], "relaxed_in": "r²SCAN", "starting_structure": "a calculated one, made by putting other elements into a structure from the Materials Project or the Crystallography Open Database and relaxing it with the learned potential PET-OMat"}, "values": {"stable_charges": null, "transition_levels": null, "formation_energy_with_fermi_level_at_valence_band_top_eV": null, "formation_energy_with_fermi_level_in_mid_gap_eV": null}, "ground_state": {"method": "r²SCAN", "program": "our DFT code", "energy_above_hull_meV_per_atom": 0, "magnetic_order": "none"}, "notes_on_the_results": {"notes": ["The band edges are HSE06's, by our DFT code, 1.7 eV apart. Aligned by the mean electrostatic potential, HSE06's valence-band top lies 0.43 eV below r²SCAN's, and its conduction-band bottom 0.15 eV above r²SCAN's, whose gap is 1.13 eV with the supercell's settings. Unless it is said below, a deep level stays put while those edges move, so its depth changes by that edge's shift.", "The defect's levels aren't settled, since at a charge of −4 the whole cell rearranged. Started from the same rearrangement, the perfect supercell gains nothing that matters in PBEsol, so the rearrangement is the defect's own, and reaches too far for this cell.", "The study goes on without counting those runs of the defect, so none of the numbers below is settled. As the Fermi level rises through the gap, the defect's charge goes from +1 to 0. (+1/0) lies 0.80 eV above the valence-band top and 0.91 eV below the conduction-band bottom.", "At a charge of +1, with three unpaired electrons and 95% of the atoms' spin on one V, it has 4 S at 2.45 to 2.50 Å, where Ag had 4 S at 2.51 to 2.71 Å, and lies 0.6 Å off the site. At a charge of 0, with four unpaired electrons and 90% of the atoms' spin on one V, it has 4 S at 2.49 Å, where Ag had 4 S at 2.51 to 2.71 Å, and lies 0.3 Å off the site.", "Formation energy, not settled: 2.14 eV with the Fermi level in mid-gap (1.35 eV at the valence-band top and 2.14 eV at the conduction-band bottom), under the conditions of growth that favour the defect most, with chemical potentials, counted from the elements at 0 K, of −2.17 eV for V and 0.00 eV for Ag, in equilibrium with elemental Ag, solid Sr₂SiS₄ from the Materials Project, solid V₃S₄ from the Materials Project and solid SrSi₂S₅ from our own calculations.", "At a charge of +1 the defect can capture an electron from the conduction-band bottom, which frees 0.91 eV. Its luminescence isn't settled, since its levels aren't, so these numbers are only for information. The atoms then move, by 5.0 amu^½ Å in mass-weighted distance, and give 0.45 eV to phonons, so the emission peaks at 0.46 eV. Of that relaxation, 0.17 eV is the correction for the cell's size, mostly for the ions' polarisation beyond it. The motion and its forces are only those within the cell. By the forces that set off that motion, the phonons' mean energy is 22 meV, and so the Huang–Rhys factor is 21. That makes the band 0.23 eV wide at half its height in the cold, and 0.37 eV at 300 K. The two states' parabolas cross 0.12 eV up, which is the classical barrier to capture without light. Any error in HSE06's gap passes into these energies.", "At a charge of −4 at least one starting structure didn't settle, or rearranged the whole cell, and is left out. Where V has a partly filled d or f shell, its levels are less sure, since r²SCAN misplaces such a shell.", "These further numbers aren't settled. Another state at a charge of −4 isn't counted, since the whole cell rearranged. If it is counted, then by r²SCAN's own states, at +4, +3, +2, +1, 0, −1, −2, −3 and −4, the uncounted state at a charge of −4 misses being stable by 1.67 eV."]}, "run_times": {"this_property": ["Our DFT code, r²SCAN single point (8 atoms, 4×4×4 k-mesh): 5 s on 4 vCPUs (AMD EPYC).", "Our DFT code, HSE06 single point (8 atoms, 96 k-points): 4.3 min on 16 vCPUs (AMD EPYC).", "Our DFT code, r²SCAN single point with band energies (8 atoms, 108 k-points, bands at 4 k-points): 11 s on 4 vCPUs (AMD EPYC).", "Our DFT code, r²SCAN DFPT Γ-point phonons, permittivity and Born charges with their ground state (8 atoms, 96 k-points, further k-points of its own for the field's response): 96 s on 4 vCPUs (Intel Xeon Platinum 8488C).", "pydefect, finite-size charge corrections, 60 runs: 2 to 4 s each on 4 vCPUs (AMD EPYC), summing to 2.4 min.", "Its runs, timed or not, include those on the perfect crystal, and any on an element, but not those behind its hull of competing phases."]}}